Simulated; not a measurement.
{"formula": "GeSiS3", "space_group": "P2_1/c", "property": "point defect", "of": {"defect": "Si vacancy"}, "method": {"name": "r²SCAN+rVV10 supercell at one k-point, searched from several starting structures in PBEsol, corrected for its size, and set against HSE06's band edges", "program": "VASP 6.6.1, with our DFT code for the band edges and the permittivity, and pydefect 0.10.1 for the correction", "known_error": "This sort of defect wasn't checked systematically, but donors' levels deeper than 0.1 eV were 0.4 eV from measured ones on average, and anion vacancies' 0.6 eV; formation energies were 0.5 eV off for Schottky and Frenkel pairs, nearly all in halides, and a like calculation of neutral oxygen vacancies was 0.8 eV off."}, "notes": ["Charges from +2 to −4 were calculated, in a supercell of 60 atoms whose images lie 10.5 Å apart. There, at one mean-value k-point, away from Γ, VASP relaxed 49 defect structures with PBEsol, and then, with r²SCAN+rVV10, the best at each charge that the defect held. A relaxation stops, often at its first step in the second functional, once it is predicted to gain under 4 meV more in the first or 8 meV in the second, and that gain is counted. One that runs out of steps may have up to 50 meV left. The size correction (after Kumagai and Oba) uses a static permittivity of 5.9 to 14.5 by axis.", "The remaining notes are on the crystal's structure and ground state.", "The gap in r²SCAN+rVV10 is typically 20 to 30% too narrow, by our tests."], "caution": "Some of these results are doubtful; see the notes after them.", "structure": {"cell": {"a": 7.05, "b": 10.491, "c": 6.562, "beta": 107.14}, "sites": [["Ge", "4e", 0.1244, 0.0429, 0.2774], ["Si", "4e", 0.3083, 0.7245, 0.4861], ["S", "4e", 0.0492, 0.664, 0.9], ["S", "4e", 0.2169, 0.5296, 0.4398], ["S", "4e", 0.5084, 0.7355, 0.8039]], "relaxed_in": "r²SCAN+rVV10", "starting_structure": "a calculated one from the Alexandria database"}, "values": {"host_band_gap_eV": 2.9, "stable_charges": [0, -1, -2, -4], "further_charges_may_be_stable": true, "transition_levels": [{"charges": "0/-1", "above_valence_band_eV": 0.99, "below_conduction_band_eV": 1.9}, {"charges": "-1/-2", "above_valence_band_eV": 1.04, "below_conduction_band_eV": 1.86}, {"charges": "-2/-4", "above_valence_band_eV": 2.03, "below_conduction_band_eV": 0.87}], "formation_energy_with_fermi_level_at_valence_band_top_eV": {"0": 2.51, "-1": 3.5, "-2": 4.54, "-4": 8.59}, "formation_energy_with_fermi_level_in_mid_gap_eV": 1.64, "growth_for_these_energies": {"favours_the_defect": "most", "chemical_potentials_from_elements_at_0_K_eV": {"Si": -1.06}, "in_equilibrium_with": ["the phases into which the crystal would decompose, in its place", "elemental Ge", "solid SiS₂ from the Materials Project", "solid GeSiS₄ from Alexandria"]}, "unpaired_electrons": {"0": 0, "-1": 1, "-2": 0, "-4": 0}, "capture_of_a_carrier": {"charge_before": -1, "captures": "electron", "zero_phonon_line_eV": 1.86, "relaxation_energy_eV": 0.56, "mean_phonon_energy_meV": 37, "huang_rhys_factor": 15.1, "classical_barrier_to_nonradiative_capture_eV": 0.75, "emission_peak_if_radiative_eV": 1.3, "emission_width_at_300_K_eV": 0.43}}, "ground_state": {"method": "r²SCAN+rVV10", "program": "our DFT code", "energy_above_hull_meV_per_atom": 26, "magnetic_order": "none"}, "notes_on_the_results": {"notes": ["Aligned by the mean electrostatic potential, HSE06's valence-band top lies 0.27 eV below r²SCAN+rVV10's, and its conduction-band bottom 0.30 eV above r²SCAN+rVV10's, whose gap is 2.33 eV with the supercell's settings. Unless it is said below, a deep level stays put while those edges move, so its depth changes by that edge's shift.", "The level (−2/−4) takes more than one electron at once (negative U), and there the charge −3 lies 0.12 eV higher with its hole self-trapped (and its self-interaction taken out).", "At a charge of −4, one Ge atom nearby moves 2.8 Å towards the site, and then has 3 S at 2.33 to 2.44 Å. At a charge of −2, one Ge atom nearby moves 2.7 Å towards the site, and then has 3 S at 2.37 to 2.46 Å, and two S have formed a bond of 2.05 Å. At a charge of −1, with one unpaired electron and 53% of the atoms' spin on one Ge and one S, one Ge atom nearby moves 2.7 Å towards the site, and then has 3 S at 2.38 to 2.44 Å, and two S have formed a bond of 2.05 Å. At a charge of 0, one Ge atom nearby moves 2.7 Å towards the site, and then has 3 S at 2.38 to 2.45 Å, and 4 atoms have between them formed 2 S–S bonds of 2.07 Å. At a charge of +2, one S atom nearby moves 1.9 Å, into the empty site, and then has 2 S at 2.07 Å, while one other S atom moves 1.4 Å away from the site.", "These energies put the crystal 26 meV per atom above its competing phases of other formulas, which is within the functional's error, so it is taken as level with them, which narrows the chemical potentials' range or fixes them.", "At a charge of −1 the defect can capture an electron from the conduction-band bottom, which frees 1.86 eV. The atoms then move, by 3.8 amu^½ Å in mass-weighted distance, and give 0.56 eV to phonons, so the emission peaks at 1.30 eV. Of that relaxation, 0.10 eV is the correction for the cell's size, mostly for the ions' polarisation beyond it. The motion and its forces are only those within the cell. By the forces that set off that motion, the phonons' mean energy is 37 meV, and so the Huang–Rhys factor is 15. That makes the band 0.34 eV wide at half its height in the cold, and 0.43 eV at 300 K. The two states' parabolas cross 0.75 eV up, which is the classical barrier to capture without light. Any error in HSE06's gap passes into these energies. Stiff modes rule the phonons' mean energy, so the Huang–Rhys factor is a lower bound. In our tests in GaN, this method's emission peaks were 0.15 to 0.9 eV too low.", "At a charge of +1 at least one starting structure didn't settle, or rearranged the whole cell, and is left out. At a charge of −2 or above, the vacancy's holes can bond the anions around it in many ways. So further starting structures brought those anions together, or moved one towards the empty site. The most promising new structures, if any, were also relaxed in r²SCAN+rVV10, and count where it finds them clearly lower. A still lower one isn't ruled out.", "At a charge of +2, but for the move of the valence-band top to HSE06's, holes are bound hardly more deeply than in the perfect crystal, if at all, and may lie on the host. So that charge isn't counted. With the Fermi level at the conduction-band bottom, Ge on Si's site and a distant vacancy of Ge together cost 0.9 eV less, so there this vacancy may turn into such a pair. Whether a charge more positive than 0 is stable isn't known, since that turns on an energy that this method can't give.", "These numbers aren't settled, and are only for information. With the Fermi level at the valence-band top, the formation energy came out at 1.66 eV at a charge of +2 and 2.26 eV at +1. Counted from the valence-band top, the runs put the level (+2/0) at 0.42 eV.", "With the Fermi level at the valence-band top, the formation energy is 6.69 eV at a charge of −3. By these runs that charge is never stable.", "With the Fermi level less than 0.75 eV below the conduction-band bottom its energy is below zero, so it would form until it had pushed the Fermi level back.", "The size correction reaches 2.8 eV, so the energy at a charge of −4 is less sure. The charge −1 is stable by only 0.02 eV, which is within this method's error, so it may not be stable at all. Only the nearest neighbours are listed, so longer bonds may be left out. HSE06 often makes so wide a gap too narrow, by a few tenths of an eV or, in the widest, by over 2 eV, so levels may lie further from one edge or both than is given, and one just inside the true gap may be missed. The edges' error also passes into the formation energies of charged states, and of those with a shallow or localised carrier."]}, "run_times": {"this_property": ["Our DFT code, r²SCAN single point, 2 runs (20 atoms): 10 s (24 k-points) and 17 s (90 k-points) on 4 vCPUs (Intel Xeon 6975P-C).", "Our DFT code, r²SCAN single point with band energies, 3 runs (20 atoms, 24 k-points): from 11 s (bands at 17 k-points) to 36 s (bands at 78 k-points) on 4 vCPUs, summing to 65 s.", "Our DFT code, r²SCAN single point with band energies (20 atoms, 48 k-points, bands at 4 k-points): 3 s on one H100 GPU.", "Our DFT code, HSE06 single point with band energies (20 atoms, 24 k-points, bands at 2 k-points): 3.9 min on 16 vCPUs (AMD EPYC).", "Our DFT code, r²SCAN DFPT Γ-point phonons, permittivity and Born charges with their ground state (20 atoms, 32 k-points, further k-points of its own for the field's response): 2.5 min on 4 vCPUs (AMD EPYC 9R45).", "pydefect, finite-size charge corrections, 53 runs: 2 to 8 s each on 4 vCPUs, summing to 2.5 min.", "Its runs, timed or not, include those on the perfect crystal, and any on an element, but not those behind its hull of competing phases."]}}